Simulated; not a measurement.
{"property": "migration barrier of a dopant or an impurity", "host": "MoS2", "host_structure": "bulk 2H", "guest": "Cr", "defect": "interstitial Cr", "charge": 1, "unpaired_electrons": 5, "choice_of_charge": "A rough first look in r²SCAN tried the charges +3, +2, +1 and 0. This one was taken as the lowest of those over part of the gap. It needn't be the stable one at a given Fermi level.", "definition": "The highest point of the lowest path that was found on which the guest can travel without end in at least one direction, counted from the defect's lowest form (a form is a relaxed local minimum), at a fixed charge and spin. As for diffusion in equilibrium, the path needn't pass through that form, though a guest that starts there has to get out of it first. The guest may take a host atom's site while that atom stays beside it (within 3.3 Å for the lowest form, unless the path has a lower one, and about 4.7 Å on the way, or 0.3 Å more in the larger cell). It leaves out the energy to form the defect, and any trapping at others.", "method": "Plane-wave PAW DFT in our DFT code, on the host's measured lattice (Physical Review B 65, 092105, 2002), with the supercell fixed and all atoms free, but for one far atom in each layer, whose two coordinates along the layer were fixed to keep the layers in register. Forms were relaxed from many starts and joined by climbing-image elastic bands, in r²SCAN at 420 eV, in 72 sites with one mean-value k-point. The search then went on from its low forms and hops in 192 sites with one mean-value k-point. In all it took 178 relaxations and 93 bands in r²SCAN. r²SCAN's barrier is from single points on the deciding structures, at 520 eV with 2×2×2 k-points. HSE06's adds to each of those the change from r²SCAN to HSE06 in the 72-site cell, where both relaxed the forms and the bands. HSE06 had no search of its own. The number of unpaired electrons was held, and a path on which it changes could be lower. A charged cell has a uniform background, and no correction, which would nearly cancel in a barrier. There is no zero-point, thermal, spin–orbit or added dispersion term.", "known_errors": "Against measured barriers of interstitials, r²SCAN missed 13 in covalent semiconductors, mostly silicon, by 0.11 eV on average (at worst 0.75 too low); 5 of H, Li and He in TiO₂, SnO₂ and In₂O₃ by 0.42 eV on average (at worst 1.15 too low); and 10 loosely measured ones, most in nitrides, by 0.43 eV on average (at worst 1.15 too low). HSE06 did about as well. None was of a halogen or in HfO₂, ZrO₂ or Al₂O₃, and a measured barrier can include trapping or be along a harder direction. The search can miss a lower form or path. A second one, with other random starts and twice the effort, moved 3 of 97 barriers by over 0.1 eV. VASP, on the same structures, came within 0.02 eV of 18 r²SCAN barriers of closed-shell defects in hosts with a gap, on average, and 0.11 at worst.", "migration_barrier_eV": {"r2SCAN": 0.71, "HSE06": 0.56}, "r2SCAN_barrier_is_for_travel": "within the (0 0 1) plane", "directions": {"about": "These are r²SCAN's as relaxed, and those by extent count from form A. Directions and planes are in the conventional cell, and stand for their equivalents, which together may span more dimensions than one path does. All but the lowest had a lighter search, and so are upper bounds.", "r2SCAN_barriers_by_extent_of_travel_eV": {"within the (0 0 1) plane": 0.71}}, "path": {"about": "Structures and energies here are r²SCAN's as relaxed, before the final single points, and energies count from form A. A letter stands for all of a form's copies by symmetry, and a hop may be taken either way. Up to five of the lowest forms are listed, with those on the path. Other atoms than those named may lie well off their sites.", "forms": {"A": {"r2SCAN_energy_eV": 0.0, "is": "Cr between the sites. Nearest to the guest are 6 S at 2.44 Å."}, "B": {"r2SCAN_energy_eV": 0.39, "is": "Cr between the sites. Nearest to the guest are 4 S at 2.21 to 2.29 Å."}, "C": {"r2SCAN_energy_eV": 5.88, "is": "Cr between the sites. Nearest to the guest are 3 Mo at 2.26 to 2.27 Å and 6 S at 2.34 Å."}}, "hops": [{"hop": 1, "between": ["B", "A"], "largest_moves": "Cr by 1.9 Å", "r2SCAN_energies_along_it_eV": [0.39, 0.71, 0.46, 0.07, 0.0], "is_the_highest": true}], "a_sequence_of_hops_that_repeats": [1, 1], "at_the_highest_saddle": "Nearest to the guest are 3 S at 2.22 to 2.26 Å."}, "other_spins_with_energies_over_this_lowest_form": [{"unpaired_electrons": 3, "lowest_form_eV": {"r2SCAN_in_the_smaller_cell": 0.73}, "top_of_its_path_eV": {"r2SCAN_in_the_smaller_cell": 1.57}}, {"unpaired_electrons": 1, "lowest_form_eV": {"r2SCAN_in_the_smaller_cell": 1.2}, "top_of_its_path_eV": {"r2SCAN_in_the_smaller_cell": 2.13}}], "r2SCAN_as_relaxed_by_sites_in_the_supercell_eV": {"72": 0.77, "192": 0.71, "72, for the larger cell's form and saddle": 0.77}, "structures": {"about": "The cells are the host's measured ones. The atoms are those within 4.5 Å of the guest, in Å from it, as r²SCAN relaxed them. The saddle needn't lie beside the lowest form.", "space_group": "P6_3/mmc (194)", "conventional_cell_ang": [[3.169, 0.0, 0.0], [-1.585, 2.744, 0.0], [0.0, 0.0, 12.324]], "supercell_ang": [[12.676, 0.0, 0.0], [-6.338, 10.978, 0.0], [0.0, 0.0, 24.648]], "lowest_form": ["Cr 0.00 0.00 0.00", "S 0.00 1.86 1.58", "S 1.61 -0.93 1.58", "S 1.61 0.93 -1.58", "S 0.00 -1.86 -1.58", "S -1.61 -0.93 1.58", "S -1.61 0.93 -1.58", "Mo 1.59 0.92 3.13", "Mo -1.59 0.92 3.13", "Mo 1.59 -0.92 -3.13", "Mo -1.59 -0.92 -3.13", "Mo 0.00 1.84 -3.13", "Mo 0.00 -1.84 3.13", "S 3.17 1.83 1.56", "S -3.17 -1.83 -1.56", "S 3.17 -1.83 -1.57", "S -3.17 1.83 1.56", "S 0.00 3.66 -1.57", "S 0.00 -3.66 1.56"], "highest_saddle": ["Cr 0.00 0.00 0.00", "S 0.00 0.88 2.04", "S -1.71 -0.21 -1.46", "S 1.71 -0.21 -1.46", "S 0.00 2.54 -1.36", "Mo 0.00 0.72 -2.95", "S 1.57 -1.88 1.84", "S -1.57 -1.88 1.84", "S 0.00 -2.89 -1.41", "S 3.15 0.81 1.85", "S -3.15 0.81 1.85", "Mo 1.61 -0.10 3.46", "Mo -1.61 -0.10 3.46", "Mo 1.60 -2.02 -2.99", "Mo -1.60 -2.02 -2.99", "S -1.58 3.56 1.85", "S 1.58 3.56 1.85", "S -3.18 2.58 -1.38", "S 3.18 2.58 -1.38", "Mo 0.00 2.71 3.47", "Mo 0.00 -2.83 3.39", "Mo -3.21 0.78 -2.98", "Mo 3.21 0.78 -2.98"]}, "warnings_in_any_run_including_those_set_aside": {"cutoff_below_recommended": "The cutoff of 420 eV is below the recommended 500 eV.", "changed_orbitals": "An atom's p, d or f electrons moved to other orbitals or atoms between two SCF runs.", "changed_spin": "The magnetic moment of an atom or the cell changed by 0.2 Bohr magnetons between two SCF runs.", "neb_electronic_states": "The barrier may be based on energies from two different electronic states.", "neb_end_point": "The last end point has a residual force of 0.0504 eV/Å, so the barrier from this end point is underestimated.", "lost_moment": "An atom or the cell lost its initial magnetic moment.", "unstable_start": "The SCF energy dropped by 0.448 eV from the starting state, which is more than expected."}, "run_times": ["a first look at one charge, with several r²SCAN relaxations side by side, in our DFT code (73 atoms): 759 s on 16 vCPUs (AMD EPYC).", "a stretch of the search, which is many r²SCAN relaxations and elastic bands, in our DFT code, 9 runs (73 atoms): 1,846 to 7,359 s each on 16 vCPUs (AMD EPYC, Intel Xeon).", "r²SCAN single point, in our DFT code, 9 runs (73 atoms): 16 to 65 s each on 16 vCPUs (AMD EPYC, Intel Xeon).", "a stretch of the search, which is many r²SCAN relaxations and elastic bands, in our DFT code (193 atoms): 4,569 s on 32 vCPUs (AMD EPYC).", "r²SCAN single point, at the higher cutoff and on the finer mesh, in our DFT code, 2 runs (193 atoms): 494 to 511 s each on 16 vCPUs (AMD EPYC).", "relaxations in r²SCAN and then in HSE06, in our DFT code (73 atoms): 123 s on 16 vCPUs (AMD EPYC).", "elastic bands in r²SCAN and then in HSE06, with their ends' relaxations, in our DFT code (73 atoms): 843 s on 16 vCPUs (AMD EPYC).", "HSE06 single point, in our DFT code (73 atoms): 155 s on 16 vCPUs (AMD EPYC)."]}